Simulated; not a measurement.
{"formula": "Ba2CaCu2ZnO6", "space_group": "P4/mmm", "property": "phonon spectrum", "method": {"name": "harmonic phonons by finite displacements in r²SCAN", "program": "The DFT code for the forces and phonopy 4.13 for the interpolation, with our own scripts for the force constants and sums", "known_error": "In our tests of r²SCAN on magnetic insulators, mostly with a U, the highest optical frequency at Γ, without any longitudinal shift, was typically 1% from the measured one and at worst 35% (17 crystals), and the entropy, which lacks the spins' part, up to 22% too low (4)."}, "notes": ["The force constants are from frozen waves at 6 distinct wavevectors, on a superlattice that is at least 7 Å across.", "The LO–TO splitting is from Born charges and ε∞ found by perturbation theory with PBEsol+U, on the crystal as relaxed in PBEsol+U, with a U of 7 eV on Cu, so the longitudinal modes and the highest frequency are less sure than the rest.", "The optical frequencies at Γ are without the shift of the longitudinal modes.", "On a superlattice under 10 Å across the displacements may be off by 5% or more, since it has few of the long waves on which they rest.", "The sums over the modes are given whether or not the crystal survives to each temperature, and leave out anharmonicity, thermal expansion and the spins' part.", "An instability between the calculated wavevectors could be missed, as could a weak one to a uniform strain.", "The Debye temperature is that of a Debye spectrum with the same mean frequency, and can lie far from the usual one, which rests on the sound waves.", "The dispersion's lines are in the reciprocal axes of the conventional cell, and run from Γ up to the wave that doubles the primitive cell. A point with * is interpolated, which is least sure for the lowest branches, and can make a real mode imaginary. At ζ = 0 the longitudinal modes have their shift for that direction. On a superlattice under 10 Å across, a low mode with * can be off by half or more, as one was in our test of HfVGe.", "The remaining notes are on the crystal's structure and ground state.", "r²SCAN can choose the wrong magnetic order, or give one to a crystal that really has none."], "caution": "The crystal's structure or ground state is in some doubt; see the notes after the results.", "structure": {"cell": {"a": 3.861, "c": 12.456}, "sites": [["Ba", "2g", 0, 0, 0.2785], ["Ca", "1a", 0, 0, 0], ["Cu", "2h", 0.5, 0.5, 0.1201], ["Zn", "1d", 0.5, 0.5, 0.5], ["O", "2h", 0.5, 0.5, 0.3599], ["O", "4i", 0, 0.5, 0.1251]], "relaxed_in": "r²SCAN", "starting_structure": "a calculated one from the Alexandria database"}, "values": {"has_imaginary_modes": false, "highest_frequency_cm-1": 812, "optical_frequencies_at_gamma_cm-1": [48, 48, 80, 80, 106, 106, 109, 116, 131, 131, 137, 137, 153, 154, 189, 215, 215, 223, 223, 261, 280, 335, 335, 342, 342, 351, 412, 569, 569, 574, 574, 670, 785], "highest_longitudinal_frequency_at_gamma_cm-1": 809, "frequencies_at_zone_boundary_cm-1": {"Z": [16, 16, 40, 40, 53, 77, 89, 89, 100, 100, 129, 133, 133, 136, 136, 156, 173, 189, 215, 215, 223, 223, 263, 280, 335, 335, 342, 342, 411, 426, 569, 569, 574, 574, 670, 812], "R": [74, 74, 74, 82, 89, 100, 105, 114, 114, 134, 158, 160, 184, 188, 189, 191, 211, 215, 224, 237, 252, 272, 284, 294, 305, 318, 325, 326, 383, 407, 516, 529, 548, 554, 654, 758], "X": [74, 74, 82, 86, 89, 91, 109, 109, 114, 133, 156, 162, 163, 184, 189, 190, 209, 224, 237, 252, 261, 264, 272, 284, 305, 318, 325, 333, 381, 408, 516, 529, 548, 554, 654, 758], "A": [84, 84, 94, 100, 108, 119, 119, 119, 119, 140, 166, 171, 178, 183, 183, 196, 196, 197, 197, 223, 255, 255, 268, 268, 298, 298, 324, 324, 420, 424, 430, 465, 578, 586, 649, 760], "M": [84, 84, 93, 98, 110, 118, 118, 120, 120, 140, 166, 171, 178, 182, 182, 196, 196, 199, 199, 223, 254, 254, 269, 269, 298, 298, 324, 324, 420, 424, 430, 465, 578, 585, 650, 760]}, "dispersion_cm-1": {"(ζ, 0, 0)": {"ζ = 0": [0, 0, 0, 48, 48, 80, 82, 106, 109, 114, 116, 131, 131, 137, 137, 153, 154, 189, 215, 217, 223, 245, 261, 280, 335, 342, 342, 351, 370, 412, 569, 569, 574, 619, 670, 785], "ζ = 1/4*": [51, 57, 65, 80, 89, 90, 102, 114, 116, 133, 133, 146, 148, 160, 162, 177, 195, 210, 220, 224, 241, 246, 255, 291, 292, 327, 334, 361, 373, 394, 556, 559, 564, 587, 657, 767], "ζ = 1/2": [74, 74, 82, 86, 89, 91, 109, 109, 114, 133, 156, 162, 163, 184, 189, 190, 209, 224, 237, 252, 261, 264, 272, 284, 305, 318, 325, 333, 381, 408, 516, 529, 548, 554, 654, 758]}, "(ζ, ζ, 0)": {"ζ = 0": [0, 0, 0, 48, 48, 80, 82, 106, 109, 114, 116, 131, 131, 137, 137, 153, 154, 189, 215, 217, 223, 245, 261, 280, 335, 342, 342, 351, 370, 412, 569, 569, 574, 619, 670, 785], "ζ = 1/4*": [70, 80, 84, 92, 95, 101, 103, 110, 112, 149, 150, 151, 161, 183, 196, 205, 209, 213, 233, 239, 246, 247, 257, 276, 281, 284, 291, 332, 403, 427, 499, 502, 583, 605, 654, 762], "ζ = 1/2": [84, 84, 93, 98, 110, 118, 118, 120, 120, 140, 166, 171, 178, 182, 182, 196, 196, 199, 199, 223, 254, 254, 269, 269, 298, 298, 324, 324, 420, 424, 430, 465, 578, 585, 650, 760]}, "(0, 0, ζ)": {"ζ = 0": [0, 0, 0, 48, 48, 80, 80, 106, 106, 109, 120, 131, 131, 137, 137, 154, 169, 189, 215, 215, 223, 223, 263, 280, 335, 335, 342, 342, 412, 432, 569, 569, 574, 574, 670, 809], "ζ = 1/4*": [10, 10, 32, 44, 44, 84, 84, 94, 103, 103, 126, 132, 132, 137, 137, 155, 171, 189, 215, 215, 223, 223, 263, 280, 335, 335, 342, 342, 412, 429, 569, 569, 574, 574, 670, 811], "ζ = 1/2": [16, 16, 40, 40, 53, 77, 89, 89, 100, 100, 129, 133, 133, 136, 136, 156, 173, 189, 215, 215, 223, 223, 263, 280, 335, 335, 342, 342, 411, 426, 569, 569, 574, 574, 670, 812]}}, "density_of_states": {"bin_width_cm-1": 50, "percent_of_modes": [1, 15, 13, 14, 15, 12, 7, 3, 4, 2, 2, 6, 1, 3, 0, 3, 0]}, "mean_frequency_cm-1": 265, "mean_frequency_by_element_cm-1": {"Ba": 107, "Ca": 217, "Cu": 223, "Zn": 176, "O": 355}, "debye_temperature_of_the_mean_frequency_K": 509, "widest_gap_cm-1": 88, "branch_groups": [{"branches": 34, "range_cm-1": [0, 619], "kinetic_energy_percent": {"O": 48, "Ba": 18, "Cu": 18}}, {"branches": 1, "range_cm-1": [649, 670], "kinetic_energy_percent": {"O": 100}}, {"branches": 1, "range_cm-1": [758, 812], "kinetic_energy_percent": {"O": 68, "Zn": 32}}], "zero_point_energy_meV_per_atom": 49.4, "vibrational_free_energy_meV_per_atom": {"50 K": 49, "100 K": 46, "200 K": 33, "298 K": 10, "600 K": -100, "1000 K": -302}, "vibrational_entropy_J_per_K_mol_atoms": {"50 K": 2.3, "100 K": 7.9, "200 K": 18.4, "298 K": 26.3, "600 K": 42.2, "1000 K": 54.6}, "isochoric_heat_capacity_J_per_K_mol_atoms": {"50 K": 5.0, "100 K": 11.6, "200 K": 18.3, "298 K": 21.2, "600 K": 23.8, "1000 K": 24.5}, "isochoric_specific_heat_at_298_K_J_per_g_K": 0.421, "mean_on_site_force_constant_N_per_m": {"Ba": 107, "Ca": 118, "Cu": 230, "Zn": 288, "O": 149}, "rms_displacement_along_one_axis_at_298_K_Å": {"Ba": 0.083, "Ca": 0.078, "Cu": 0.071, "Zn": 0.113, "O": 0.103}, "rms_displacement_along_one_axis_at_0_K_Å": {"Ba": 0.036, "Ca": 0.046, "Cu": 0.038, "Zn": 0.05, "O": 0.063}, "rms_displacement_by_axis_at_298_K_Å": {"Ba": {"c": 0.082, "perpendicular to c": 0.083}, "Ca": {"c": 0.081, "perpendicular to c": 0.077}, "Cu": {"c": 0.088, "perpendicular to c": 0.061}, "Zn": {"c": 0.097, "perpendicular to c": 0.12}, "O": {"c": 0.107, "perpendicular to c": 0.101}}}, "ground_state": {"method": "r²SCAN", "program": "dft", "energy_above_hull_meV_per_atom": 59, "magnetic_order": "antiferromagnetic"}, "notes_on_the_results": {"notes": ["The zone's boundary is listed only where a wave doubles the cell. The softest mode there has 49% of its kinetic energy on Ba, 25% on Cu and 19% on O, and moves the atoms mostly perpendicular to c.", "The forces are those of its calculated antiferromagnetic order at 0 K.", "The remaining notes are on the crystal's structure and ground state.", "Without a U, the gap in r²SCAN of a compound with moments on an open d shell can be several times too narrow."]}, "run_times": {"this_property": ["r²SCAN single point, 39 runs (spin-polarised): from 21 s (24 atoms, 144 k-points) to 3.8 min (48 atoms, 72 k-points) on 16 vCPUs, summing to 43 min.", "PBEsol+U single point, 6 runs (24 atoms, spin-polarised): from 10 s (16 k-points, light settings) to 27 s (128 k-points) on 4 vCPUs (AMD EPYC), summing to 1.7 min.", "PBEsol+U search for the lowest filling of the orbitals, 2 runs (24 atoms, 8 k-points, spin-polarised, light settings): 8 s to 2.2 min each on 4 vCPUs (AMD EPYC).", "PBEsol+U relaxation (24 atoms, 64 k-points, spin-polarised, 6 steps): 18 s on 16 vCPUs (Intel Xeon).", "PBEsol+U single point with band energies, 3 runs (24 atoms, 100 k-points, spin-polarised): from 18 s (bands at 10 k-points) to 57 s (bands at 26 k-points) on 16 vCPUs, summing to 95 s.", "PBEsol+U DFPT permittivity and Born charges with their ground state (24 atoms, 64 k-points, 216-point k-mesh for the density and further k-points of its own for the field's response, spin-polarised): 75 s on 32 vCPUs (AMD EPYC).", "phonopy, phonon spectrum and thermal properties from given force constants (12 atoms): 3 s on 4 vCPUs (AMD EPYC).", "phonopy, phonon density of states from given force constants (12 atoms): 2 s on 4 vCPUs (AMD EPYC).", "phonopy, phonon dispersion from given force constants (12 atoms): 2 s on 4 vCPUs (AMD EPYC).", "Together these used 13 vCPU-hours."]}}